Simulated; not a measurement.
{"material": "amorphous SiO₂/largely crystalline HfO₂ with an oxide layer of 50% Ta and 50% V", "family": "dipole layers between amorphous silica and largely crystalline hafnia", "design": {"dopant": "Ta", "codopant": "V", "share": 50}, "added_cations_1e14_per_cm2": {"Ta": 3.63, "V": 3.63}, "method": "Learned potentials made this structure. NEP89 quenched the two films, and PET-MAD relaxed them, and then, with every mass set to 25 u, melted the middle of the stack at 5000 K, held it at 3200 K for 4.5 ps, cooled it to 1400 K in 9 ps and then to 100 K, and relaxed it. r²SCAN at 500 eV (PAW, Γ point, dipole correction) then relaxed it for up to 12 steps, towards 0.12 eV/Å. Atoms tagged 0 stayed where the potentials put them, and those tagged 2 moved as one body. The undoped stacks' and crystalline oxides' values were calculated beforehand in the DFT code, with the same PAW files. A threshold shift is the vacuum step of a blank, which is the same stack with a layer of HfO₂, less this stack's.", "check_against_measurements": "This method missed its check: for six elements, differences between mean shifts were 0.32 V off, where 0.25 was allowed and predicting no change gives 0.44. That supports a large change's direction, and not its size. The other quantities are unchecked. No measured shift was compared for V.", "limits": "There is no silicon channel, gate metal or fixed charge, and the layer was put at the interface by hand. The potentials have no explicit long-range electrostatics. PET-MAD's energies favour large dipoles more than r²SCAN's do, so it probably exaggerates differences between layers. The slab's free faces can set its gap. The melt's height is fixed by an assumed volume for each oxide, which the added thickness mostly repeats.", "note": "This is one small glass. Its step scatters from glass to glass by 0.6 to 1.2 V, depending on the layer, so only the mean of many is a prediction. A state's shares are as the DFT code divides it among the atoms, and another division would give other shares.", "zero_of_the_shifts": "The blank only adds HfO₂ to HfO₂, which should shift nothing, yet its vacuum step lies 0.26 ± 0.05 V from that of the stack with no layer, for an unknown cause. So the zero of these shifts is unsure by about that much, and those from the blank were mostly more negative than the measured ones.", "threshold_shift_of_all_cells_V": {"mean": -0.324, "standard_error": 0.056, "cells": 124, "mean_from_the_stack_with_no_layer": -0.07}, "r2SCAN": {"vacuum_step_hafnia_less_silica_eV": -1.301, "slab_gap_eV": 2.228, "highest_filled_state_shares": {"O": 0.94, "Si": 0.0, "Hf": 0.06, "V": 0.0, "Ta": 0.0}, "lowest_empty_state_shares": {"O": 0.27, "Si": 0.01, "Hf": 0.01, "V": 0.7, "Ta": 0.01}, "threshold_shift_V": -0.114, "largest_force_left_eV_per_angstrom": 0.103, "dopants": {"Ta": {"effective_coordination_number": 5.11, "oxygen_bond_angstrom": 1.951, "share_of_its_oxygens_on_Si": 0.12, "share_of_its_oxygens_on_Hf": 0.53}, "V": {"effective_coordination_number": 3.79, "oxygen_bond_angstrom": 1.701, "share_of_its_oxygens_on_Si": 0.2, "share_of_its_oxygens_on_Hf": 0.4}}, "Si_O_Si_bridges": 45, "oxygens_on_one_Si": 6, "O_O_bonds": 0}, "structure_from_the_learned_potentials": {"cell_angstrom": [10.5, 10.5, 30.0], "elements": "O O O O O Si Si O Si Si Si O Si Si O O O Si O Si Si O O Si Si Si O O O O O Si O O O O O O O O Si O O O Si O O O O O O O O Si O O O Si Si O Si Si Si O Si O Si O O O O O Hf O O O Hf O Hf O O O O O O O Hf O O O Hf Hf O O O O Hf O O O O O O Hf Hf O Hf O Hf O O Hf O O Hf Hf O O Hf O Hf O Hf O Hf O Hf O O Hf O Hf O O Hf O O O O O O O Hf Hf O V O Ta Ta O O O O Ta V O O O O Ta O O O V O O V O O O O O", "tags": "1010110000001111001011010011000100110011101000010101110010110100101101102112222212121122122122212121111111122221112221122112111222121212212112111111111111111111111111111111", "positions_angstrom": [[9.709, 7.646, 10.684], [6.463, 9.793, 5.327], [8.28, 6.005, 12.282], [7.145, 3.904, 5.708], [5.931, 4.625, 12.286], [9.33, 0.856, 9.095], [5.062, 9.721, 6.165], [4.737, 3.018, 6.251], [2.286, 0.317, 6.244], [1.471, 7.931, 7.513], [6.609, 5.971, 8.6], [3.157, 4.156, 7.981], [1.738, 5.14, 12.007], [9.585, 6.155, 11.333], [1.226, 8.134, 9.087], [3.726, 6.951, 16.848], [5.326, 6.929, 8.225], [5.747, 4.28, 6.442], [1.278, 3.664, 12.57], [3.699, 2.698, 7.44], [0.321, 8.768, 10.264], [4.986, 2.341, 11.244], [3.79, 0.089, 5.608], [3.463, 4.585, 14.123], [8.681, 3.822, 6.275], [6.807, 9.943, 8.594], [9.992, 10.106, 9.884], [4.102, 8.657, 11.187], [4.597, 8.189, 6.055], [6.177, 4.528, 7.993], [0.676, 4.201, 8.619], [3.87, 1.894, 10.154], [8.748, 3.639, 7.895], [8.982, 10.395, 5.388], [0.424, 6.041, 12.228], [6.852, 5.777, 10.136], [1.889, 9.407, 6.956], [8.011, 6.479, 7.879], [9.699, 2.268, 9.827], [7.696, 0.73, 9.065], [2.15, 4.154, 9.272], [4.516, 2.015, 8.659], [6.062, 2.298, 16.417], [9.978, 0.842, 7.604], [9.97, 1.032, 5.988], [5.452, 10.163, 7.704], [8.366, 7.775, 5.565], [2.53, 2.816, 10.109], [2.732, 6.909, 7.261], [1.435, 9.165, 11.382], [0.962, 0.732, 5.38], [6.157, 9.71, 12.632], [3.276, 0.436, 10.473], [2.948, 9.739, 11.51], [9.45, 2.54, 5.628], [2.49, 1.681, 7.118], [6.034, 7.27, 12.007], [7.912, 9.303, 5.906], [5.707, 8.724, 11.392], [6.435, 9.129, 9.977], [9.066, 6.73, 6.619], [6.759, 5.876, 11.733], [4.341, 6.862, 6.916], [4.889, 5.607, 6.011], [5.458, 3.092, 12.608], [9.337, 5.275, 5.938], [9.724, 3.763, 9.18], [4.089, 3.226, 13.515], [0.046, 7.358, 6.95], [2.205, 5.277, 10.449], [9.438, 4.915, 10.279], [7.828, 9.237, 7.539], [9.491, 9.489, 23.133], [4.208, 5.702, 20.948], [2.145, 4.213, 15.025], [0.104, 0.74, 22.854], [6.823, 7.739, 24.224], [5.671, 2.489, 24.663], [4.232, 2.487, 23.144], [2.863, 9.481, 24.606], [3.007, 4.976, 18.613], [0.419, 5.99, 24.669], [0.449, 7.584, 18.794], [5.672, 5.993, 24.663], [6.142, 6.293, 17.316], [1.719, 2.559, 20.691], [6.823, 4.24, 24.229], [2.862, 5.984, 24.617], [9.506, 2.383, 21.027], [0.105, 4.238, 22.857], [9.488, 2.49, 23.136], [2.811, 4.192, 20.563], [2.826, 0.738, 22.658], [5.352, 4.237, 22.848], [2.863, 2.48, 24.622], [4.124, 9.996, 21.018], [9.49, 5.99, 23.132], [4.401, 2.872, 20.998], [0.42, 2.487, 24.673], [6.958, 9.566, 20.619], [5.2, 0.15, 15.101], [4.612, 5.245, 15.036], [2.826, 0.458, 15.839], [7.547, 2.829, 15.203], [7.933, 7.72, 20.465], [8.16, 8.352, 18.561], [8.311, 0.685, 20.575], [5.353, 7.736, 22.838], [4.234, 5.986, 23.143], [2.829, 7.725, 22.658], [8.11, 2.493, 24.601], [4.823, 6.223, 19.065], [0.742, 2.692, 16.247], [6.575, 6.326, 20.171], [1.571, 7.735, 24.243], [1.57, 4.234, 24.249], [8.079, 4.239, 22.644], [8.623, 2.893, 17.198], [7.498, 4.559, 17.706], [8.079, 0.744, 22.644], [6.82, 0.74, 24.227], [9.43, 6.271, 20.973], [0.773, 7.711, 20.746], [8.11, 9.49, 24.594], [4.412, 1.324, 16.817], [6.436, 10.214, 17.641], [5.319, 9.871, 19.467], [2.827, 4.227, 22.665], [0.42, 9.487, 24.671], [4.236, 9.486, 23.135], [9.506, 9.192, 21.023], [1.572, 0.735, 24.245], [1.042, 0.979, 18.653], [0.107, 7.74, 22.849], [6.317, 3.756, 20.647], [5.672, 9.489, 24.657], [8.111, 5.993, 24.596], [1.274, 5.578, 20.713], [8.081, 7.737, 22.642], [5.747, 4.218, 18.821], [3.942, 0.725, 18.716], [5.35, 0.739, 22.842], [2.474, 0.674, 20.318], [10.092, 4.226, 20.321], [4.644, 8.14, 19.038], [5.047, 6.633, 16.004], [5.443, 7.947, 14.899], [0.694, 2.88, 14.232], [1.887, 4.186, 17.206], [2.976, 5.596, 12.952], [7.578, 9.561, 15.28], [9.628, 0.393, 16.357], [9.575, 8.18, 16.467], [8.226, 9.672, 17.227], [6.118, 9.502, 14.414], [1.619, 9.427, 20.583], [8.838, 0.497, 18.644], [3.154, 10.244, 13.036], [0.513, 3.735, 18.538], [10.19, 1.663, 17.601], [0.872, 1.086, 13.886], [3.306, 2.962, 17.021], [1.399, 8.933, 14.738], [2.069, 10.329, 14.444], [6.786, 1.874, 20.34], [1.018, 5.874, 16.685], [10.273, 6.932, 17.359], [6.616, 2.406, 13.461], [9.412, 3.092, 14.228], [8.207, 4.167, 19.664], [9.052, 5.853, 17.82], [7.348, 4.638, 15.674]]}, "structure_after_r2SCAN": {"cell_angstrom": [10.5, 10.5, 30.0], "elements": "O O O O O Si Si O Si Si Si O Si Si O O O Si O Si Si O O Si Si Si O O O O O Si O O O O O O O O Si O O O Si O O O O O O O O Si O O O Si Si O Si Si Si O Si O Si O O O O O Hf O O O Hf O Hf O O O O O O O Hf O O O Hf Hf O O O O Hf O O O O O O Hf Hf O Hf O Hf O O Hf O O Hf Hf O O Hf O Hf O Hf O Hf O Hf O O Hf O Hf O O Hf O O O O O O O Hf Hf O V O Ta Ta O O O O Ta V O O O O Ta O O O V O O V O O O O O", "tags": "1010110000001111001011010011000100110011101000010101110010110100101101102112222212121122122122212121111111122221112221122112111222121212212112111111111111111111111111111111", "positions_angstrom": [[9.691, 7.692, 10.642], [6.463, 9.793, 5.327], [8.31, 6.042, 12.266], [7.145, 3.904, 5.708], [5.872, 4.812, 12.266], [9.326, 0.876, 9.092], [5.062, 9.721, 6.165], [4.737, 3.018, 6.251], [2.286, 0.317, 6.244], [1.471, 7.931, 7.513], [6.609, 5.971, 8.6], [3.157, 4.156, 7.981], [1.788, 5.264, 11.887], [9.586, 6.201, 11.287], [1.232, 8.155, 9.085], [3.588, 7.225, 16.858], [5.326, 6.929, 8.225], [5.747, 4.28, 6.442], [1.389, 3.769, 12.42], [3.699, 2.698, 7.44], [0.326, 8.801, 10.252], [4.915, 2.518, 11.246], [3.79, 0.089, 5.608], [3.454, 4.857, 14.04], [8.681, 3.822, 6.275], [6.807, 9.943, 8.594], [10.003, 10.14, 9.881], [4.1, 8.657, 11.157], [4.597, 8.189, 6.055], [6.177, 4.528, 7.993], [0.676, 4.201, 8.619], [3.856, 1.944, 10.162], [8.748, 3.639, 7.895], [8.982, 10.395, 5.388], [0.453, 6.117, 12.141], [6.837, 5.89, 10.146], [1.889, 9.407, 6.956], [8.011, 6.479, 7.879], [9.691, 2.286, 9.832], [7.693, 0.74, 9.053], [2.148, 4.165, 9.245], [4.516, 2.015, 8.659], [6.141, 2.953, 16.473], [9.978, 0.842, 7.604], [9.97, 1.032, 5.988], [5.452, 10.163, 7.704], [8.366, 7.775, 5.565], [2.491, 2.82, 10.074], [2.732, 6.909, 7.261], [1.44, 9.199, 11.375], [0.962, 0.732, 5.38], [6.038, 9.947, 12.524], [3.322, 0.488, 10.58], [2.961, 9.739, 11.546], [9.45, 2.54, 5.628], [2.49, 1.681, 7.118], [6.152, 7.443, 12.081], [7.912, 9.303, 5.906], [5.698, 8.817, 11.381], [6.441, 9.142, 9.966], [9.066, 6.73, 6.619], [6.779, 6.013, 11.742], [4.341, 6.862, 6.916], [4.889, 5.607, 6.011], [5.423, 3.281, 12.584], [9.337, 5.275, 5.938], [9.722, 3.774, 9.178], [4.116, 3.455, 13.576], [0.046, 7.358, 6.95], [2.256, 5.355, 10.336], [9.426, 4.951, 10.247], [7.828, 9.237, 7.539], [9.285, 9.831, 22.914], [3.952, 6.058, 20.738], [2.076, 4.517, 14.861], [-0.103, 1.081, 22.635], [6.616, 8.08, 24.005], [5.465, 2.831, 24.444], [4.025, 2.829, 22.925], [2.657, 9.822, 24.387], [2.801, 5.305, 18.431], [0.212, 6.331, 24.45], [0.2, 7.853, 18.554], [5.465, 6.334, 24.444], [6.038, 6.559, 17.091], [1.552, 2.845, 20.512], [6.617, 4.581, 24.01], [2.655, 6.326, 24.398], [9.298, 2.757, 20.797], [-0.102, 4.579, 22.638], [9.282, 2.831, 22.917], [2.552, 4.522, 20.37], [2.62, 1.079, 22.439], [5.145, 4.579, 22.628], [2.656, 2.821, 24.403], [3.961, 10.3, 20.791], [9.283, 6.331, 22.913], [4.208, 3.22, 20.795], [0.213, 2.828, 24.454], [6.82, 9.932, 20.459], [5.262, 0.802, 14.906], [4.54, 5.681, 14.896], [2.955, 0.691, 15.825], [7.654, 3.1, 15.006], [7.661, 8.014, 20.278], [7.912, 8.652, 18.376], [8.113, 1.078, 20.359], [5.146, 8.077, 22.619], [4.028, 6.327, 22.924], [2.622, 8.067, 22.439], [7.904, 2.835, 24.382], [4.634, 6.535, 18.892], [0.737, 2.91, 16.078], [6.378, 6.51, 20.095], [1.365, 8.076, 24.024], [1.363, 4.576, 24.03], [7.873, 4.581, 22.425], [8.638, 3.146, 16.983], [7.203, 4.664, 17.423], [7.872, 1.085, 22.425], [6.614, 1.082, 24.008], [9.163, 6.584, 20.741], [0.513, 8.108, 20.506], [7.904, 9.832, 24.375], [4.475, 1.803, 16.714], [6.338, 10.658, 17.424], [5.221, 10.277, 19.293], [2.62, 4.569, 22.446], [0.214, 9.829, 24.451], [4.03, 9.827, 22.916], [9.336, 9.446, 20.794], [1.365, 1.077, 24.026], [1.002, 1.254, 18.446], [-0.099, 8.082, 22.63], [6.094, 4.139, 20.447], [5.465, 9.831, 24.438], [7.905, 6.335, 24.377], [1.01, 5.887, 20.475], [7.875, 8.079, 22.423], [5.463, 4.565, 18.633], [3.882, 1.154, 18.542], [5.143, 1.081, 22.623], [2.345, 1.013, 20.1], [9.827, 4.605, 20.035], [4.788, 8.473, 18.847], [4.885, 7.049, 15.917], [5.14, 8.526, 14.964], [0.759, 3.039, 14.084], [1.746, 4.504, 17.024], [3.019, 5.788, 12.79], [7.458, 9.885, 15.087], [9.541, 0.628, 16.164], [9.292, 8.404, 16.258], [8.103, 9.968, 17.05], [5.964, 9.945, 14.31], [1.45, 9.76, 20.343], [8.78, 0.759, 18.474], [3.179, 10.137, 13.106], [0.381, 4.006, 18.345], [10.123, 1.901, 17.407], [1.028, 1.238, 13.82], [3.272, 3.35, 16.802], [1.38, 9.176, 14.998], [2.137, 10.475, 14.519], [6.579, 2.202, 20.06], [0.812, 6.118, 16.468], [10.02, 7.155, 17.146], [6.626, 2.588, 13.361], [9.471, 3.222, 14.0], [7.939, 4.43, 19.371], [8.853, 6.047, 17.626], [7.468, 4.915, 15.375]]}, "run_times": ["melt and quench of 2 cells with the learned potential PET-MAD, 64 runs (172 atoms): 1,992 to 7,139 s each on 4 vCPUs (AMD EPYC, Intel Xeon).", "r²SCAN relaxation, 128 runs (172 atoms): 123 to 1,000 s each on 16 vCPUs (AMD EPYC, Intel Xeon).", "HSE06 single point, 4 runs (172 atoms): 624 to 1,039 s each on 16 vCPUs (AMD EPYC, Intel Xeon)."]}